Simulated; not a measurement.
{"formula": "RbLu(SO4)2", "space_group": "P2/c", "property": "Seebeck coefficient against doping and temperature", "of": {"carriers": "electrons"}, "method": {"name": "Boltzmann equation at a constant relaxation time, on HSE06's bands with spin–orbit coupling, as our own script fitted them to its levels and r²SCAN's", "program": "The DFT code and BoltzTraP2 26.3.1", "known_error": "In our only tests with gaps over 1 eV in r²SCAN, on three oxides and TiCoSb, whose gaps reach 2.2 eV, it fell short of all 14 measured coefficients, typically by a third. Our checks add no k-points between the lines that a note describes, so a value can occasionally be off by several times what they show, above all where many bands cross near an edge, as in a supercell."}, "notes": ["Each mass is that of one parabolic band with as many electrons and the same conductivity or Seebeck coefficient.", "The values without an axis are for grains of all orientations side by side. In so low a symmetry the axes are the conductivity's principal ones, which are found anew at each doping and temperature.", "While one sign of carrier conducts, the coefficient depends on how the relaxation time changes with energy, and not on its length. The second set of values has scattering in proportion to the density of states, which in doped crystals missed measurements by more, nearly always falling short, and sometimes had the wrong sign.", "The highest power factor is sought among the dopings of 10¹⁷ to 10²¹ per cm³ that give the coefficient the carriers' own sign, and leave the Fermi level within 0.5 eV of the gap.", "Doping only moves the Fermi level in the static crystal's bands, which is crude at 10²¹ per cm³. Phonon drag and polarons are left out, and whether the crystal can be so doped or so heated isn't calculated.", "The remaining notes are on the crystal's structure and ground state.", "The gap in r²SCAN is typically 20 to 30% too narrow, by our tests."], "structure": {"cell": {"a": 8.791, "b": 5.081, "c": 7.591, "beta": 95.73}, "sites": [["Rb", "2e", 0, 0.1866, 0.25], ["Lu", "2f", 0.5, 0.1025, 0.25], ["S", "4g", 0.286, 0.3228, 0.8424], ["O", "4g", 0.1441, 0.3166, 0.9234], ["O", "4g", 0.2812, 0.1515, 0.6832], ["O", "4g", 0.3257, 0.4044, 0.2971], ["O", "4g", 0.4191, 0.2077, 0.9597]], "relaxed_in": "r²SCAN", "starting_structure": "a calculated one from the Materials Project"}, "values": {"net_doping_per_cm3": [1e+18, 1e+19, 1e+20, 1e+21], "seebeck_coefficient_microvolt_per_K": {"300 K": [-403, -214, -79, null], "600 K": [-500, -305, -125, -20], "900 K": [-554, -356, -169, -51]}, "seebeck_coefficient_with_scattering_by_density_of_states_microvolt_per_K": {"300 K": [-358, -172, -75, 122], "600 K": [-464, -272, -110, 76], "900 K": [-520, -324, -140, 31]}, "seebeck_coefficient_by_axis_microvolt_per_K": {"best conducting": {"300 K": [-404, -215, null, null], "600 K": [-503, -308, -132, null], "900 K": [-559, -362, -175, -43]}, "second": {"300 K": [-403, -213, -78, null], "600 K": [-498, -303, -122, -38], "900 K": [-552, -355, -168, -61]}, "third": {"300 K": [-403, -214, -80, null], "600 K": [-500, -304, -120, -17], "900 K": [-550, -352, -163, -51]}}, "conductivity_over_relaxation_time_1e18_per_ohm_m_s": {"300 K": [0.057, 0.56, 6.2, null], "600 K": [0.058, 0.59, 6.3, 21], "900 K": [0.054, 0.54, 5.1, 19]}, "conductivity_over_relaxation_time_by_axis_1e18_per_ohm_m_s": {"best conducting": {"300 K": [0.058, 0.58, 6.3, null], "600 K": [0.061, 0.61, 6.7, 25], "900 K": [0.057, 0.57, 5.5, 22]}, "second": {"300 K": [0.057, 0.56, 6.1, null], "600 K": [0.058, 0.58, 6.2, 21], "900 K": [0.053, 0.53, 4.9, 19]}, "third": {"300 K": [0.054, 0.54, 6.1, null], "600 K": [0.056, 0.57, 6.1, 17], "900 K": [0.051, 0.51, 4.8, 16]}}, "fermi_level_above_the_conduction_band_bottom_eV": {"300 K": [-0.05, 0.01, 0.15, 0.48], "600 K": [-0.17, -0.04, 0.14, 0.43], "900 K": [-0.3, -0.12, 0.09, 0.37]}, "conductivity_mass_in_electron_masses": {"300 K": [0.5, 0.5, 0.46, null], "600 K": [0.48, 0.48, 0.45, 1.3], "900 K": [0.52, 0.53, 0.56, 1.5]}, "seebeck_mass_in_electron_masses": {"300 K": [0.5, 0.5, 0.59, null], "600 K": [0.53, 0.53, 0.51, null], "900 K": [0.53, 0.53, 0.52, 0.57]}, "highest_power_factor_over_relaxation_time_1e10_W_per_m_K2_s": {"300 K": null, "600 K": 10, "900 K": 14}, "doping_at_that_power_factor_per_cm3": {"300 K": null, "600 K": 8e+19, "900 K": 1e+20}, "seebeck_coefficient_at_that_power_factor_microvolt_per_K": {"300 K": null, "600 K": -140, "900 K": -166}, "with_a_coefficient_of_at_least_100_microvolt_per_K": {"highest_power_factor_over_relaxation_time_1e10_W_per_m_K2_s": {"300 K": null}, "doping_at_that_power_factor_per_cm3": {"300 K": null}, "seebeck_coefficient_at_that_power_factor_microvolt_per_K": {"300 K": null}}, "gap_of_these_bands_eV": 7.96}, "ground_state": {"method": "r²SCAN", "program": "dft", "energy_above_hull_meV_per_atom": 0, "magnetic_order": "none"}, "notes_on_the_results": {"notes": ["The bands are r²SCAN's, corrected by a fit to HSE06's own levels at 50 k-points. Near the edges the fit misses a point that is left out of it by about 11 meV, on average.", "The bands have a gap of 7.96 eV, against a gap of 6.80 eV in r²SCAN with spin–orbit coupling.", "Within 0.3 eV of their bottom, the conduction bands have minima at Γ (one valley).", "The sums count the calculated bands' states within 1.2 eV of the band edges, with BoltzTraP2's limit on the Fermi function's argument (fd._FD_XMAX) set to 60. For the second set, our script finds the mean squared velocity at each energy in bins of 0.005 meV, on up to eight randomly shifted k-meshes.", "BoltzTraP2 interpolated the bands from 315 k-points that symmetry leaves distinct, and misses further points near the edges by about 2 meV. The crystal's lattice planes lie up to 8.7 Å apart, so each k-point near a band edge was put on a line of 12 across the zone, at right angles to those planes. As a check, the sums were repeated with lines of half as many, and with a Fourier series that is smoother from one line to the next, each time with other random shifts. That changes the given tables of Seebeck coefficients and conductivities by 5% or less, with a coefficient's size taken as at least 86 μV/K and at most 500. Any that it changes by over 5%, or doesn't give, is null, as is an axis's coefficient wherever its conductivity is. So is any mass or power factor that rests on one, or itself changes by over 10%, or whose best doping isn't settled. A Seebeck mass is also null where the coefficient is under 10 μV/K in size."]}, "run_times": {"this_property": ["r²SCAN+SOC single point with band energies, 5 runs (24 atoms, 32 k-points): from 21 s (bands at 8 k-points) to 54 s (bands at 35 k-points) on 16 vCPUs (Intel Xeon), summing to 3.6 min.", "Gaussian-process model of a hybrid's correction to the bands, 4 runs: 2 to 3 s each on 4 vCPUs (AMD EPYC), summing to 9 s.", "HSE06+SOC single point with band energies, 7 runs (24 atoms, 18 k-points, bands at 6 k-points, light settings): 42 s to 2.5 min each on 32 vCPUs, summing to 14 min.", "r²SCAN+SOC single point with band energies, 3 runs (24 atoms, 32 k-points, bands at 77 k-points): 2.3 to 3.0 min each on 16 vCPUs (Intel Xeon), summing to 7.7 min.", "BoltzTraP2, band interpolation and Boltzmann transport, 3 runs (24 atoms, 19 bands): from 28 s (237 irreducible k-points) to 29 s (315 irreducible k-points) on 4 vCPUs (AMD EPYC), summing to 85 s.", "BoltzTraP2, band interpolation and search for valleys (24 atoms, 19 bands, 90 irreducible k-points): 3 s on 4 vCPUs (AMD EPYC).", "Together these used 11 vCPU-hours."]}}